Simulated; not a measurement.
{"formula": "YPd2Si2", "space_group": "I4/mmm", "property": "surface energy and work function", "of": {"face": "(1 0 1)", "terminations": ["Y, with Pd at 0.95 Å beneath it as cut", "Pd, with Si at 0.51 Å beneath it as cut"]}, "method": {"name": "r²SCAN on a slab", "program": "dft", "known_error": "In our r²SCAN tests, work functions were 0.2 eV too low on average and up to 0.7 (37 faces of 16 crystals), and five elements' mean surface energies within 21% of measurement; compounds' are untested."}, "notes": ["The surface stress is rough: in our test on one face of a metal, it went from 0.8 to 1.9 N/m with the mesh and the thickness.", "The cut breaks 18.0 Y–Pd (3.23 Å), 18.0 Y–Si (3.15 Å), 9.0 Pd–Pd (2.93 Å) and 9.0 Pd–Si (2.45 Å) bonds per nm², for the two new faces together.", "The slab's two sides differ, so its energy and stress are their means, and any pair of numbers is in the order of the terminations.", "The slab is bare and stoichiometric. A learned potential (PET-OMat) chose its cut and starting positions, from which r²SCAN relaxed it, with its middle held. A reconstruction may have been missed, and no other thickness was tried."], "values": {"mean_surface_energy_J_per_m2": 1.66, "work_function_eV": [2.52, 4.88], "mean_tensile_surface_stress_averaged_over_directions_N_per_m": 0.8, "outer_atoms_move_out_from_slab_middle_A": [{"Y": -0.32}, {"Pd": -0.26}]}, "structure": {"cell": {"a": 4.137, "c": 9.916}, "sites": [["Y", "2a", 0, 0, 0], ["Pd", "4d", 0, 0.5, 0.25], ["Si", "4e", 0, 0, 0.3828]], "relaxed_in": "r²SCAN", "starting_structure": "a calculated one from the Materials Project", "slab": {"atoms": 20, "thickness_A": 15.3, "surface_cell": {"a": 4.14, "b": 5.76, "gamma": 111.1}}}, "ground_state": {"method": "r²SCAN", "program": "dft", "energy_above_hull_meV_per_atom": 0, "magnetic_order": "none"}, "notes_on_the_results": {"notes": ["Another cut of this face gives 1.66 J/m²."]}, "run_times": {"this_property": ["The learned potential PET-OMat, first guess at the structure, which DFT may not use (5 atoms): 10 s on 4 vCPUs (AMD EPYC).", "The learned potential PET-OMat, screening and relaxations of candidate slabs, 3 runs (at most 112 atoms): from 23 s (1 face) to 82 s (12 faces) on 16 vCPUs (Intel Xeon), summing to 2.1 min.", "r²SCAN relaxation in a fixed cell, 6 runs (cell with vacuum): from 14 s (15 atoms, 81 k-points, 4 steps) to 57 s (40 atoms, 36 k-points, 5 steps) on 16 vCPUs (AMD EPYC), summing to 3.9 min.", "r²SCAN single point, 8 runs: from 19 s (10 atoms, 1,372 k-points) to 68 s (40 atoms, 84 k-points, cell with vacuum) on 16 vCPUs (AMD EPYC), summing to 5.5 min.", "r²SCAN single point, 4 runs: from 15 s (5 atoms, 14×14×14 k-mesh) to 65 s (5 atoms, 2,548 k-points) on 4 vCPUs (AMD EPYC), summing to 2.9 min.", "Together these used 3.3 vCPU-hours.", "These runs were for 6 cuts of its faces together."]}}